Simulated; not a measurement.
{"formula": "CaSiO3", "space_group": "C2/c", "property": "point defect", "of": {"defect": "Cl on O's site", "site": ["O", "8f", 0.2293, 0.3989, 0.3876]}, "method": {"name": "DD-RSH-CAM supercell at one k-point, with the atoms held where r²SCAN left them after a search in PBEsol, and corrected for its size", "program": "VASP 6.6.1, with our DFT code for the band gap and the permittivities, and pydefect 0.10.1 for the correction", "known_error": "Seventeen donors' levels were 0.19 eV from measured ones on average, but the six deeper than 0.1 eV were 0.4 off and the worst 1.7."}, "notes": ["In our tests on nine oxides of Zn, Cd or main-group metals, DD-RSH-CAM's gap was always wider than the measured one, by 0.7 eV on average. So this gap may be too wide, and levels may lie nearer one edge or both than is given.", "The remaining notes are on the crystal's structure and ground state.", "A real form can lie above another if it is made at high pressure or temperature. DFT can also misrank two forms, as r²SCAN puts rutile above anatase, and hcp Co above bcc.", "The gap in r²SCAN is typically 20 to 30% too narrow, by our tests."], "caution": "Some of these results are doubtful; see the notes after them.", "structure": {"cell": {"a": 11.806, "b": 6.846, "c": 10.513, "beta": 111.26}, "sites": [["Ca", "4c", 0.25, 0.25, 0], ["Ca", "8f", 0.0869, 0.2407, 0.499], ["Si", "4e", 0, 0.8407, 0.25], ["Si", "8f", 0.1281, 0.4528, 0.2447], ["O", "4e", 0, 0.3581, 0.25], ["O", "8f", 0.0499, 0.0558, 0.8948], ["O", "8f", 0.1116, 0.3061, 0.7477], ["O", "8f", 0.1277, 0.4043, 0.096], ["O", "8f", 0.2293, 0.3989, 0.3876]], "relaxed_in": "r²SCAN", "starting_structure": "a measured one from the Crystallography Open Database"}, "values": {"host_band_gap_eV": 8.92, "stable_charges": [1, -1], "transition_levels": [{"charges": "+1/-1", "above_valence_band_eV": 6.41, "below_conduction_band_eV": 2.51}]}, "ground_state": {"method": "r²SCAN", "program": "our DFT code", "energy_above_hull_meV_per_atom": 17, "magnetic_order": "none"}, "notes_on_the_results": {"notes": ["Charges from +1 to −1 were calculated, in a supercell of 90 atoms whose images lie 10.5 Å apart. There, at one mean-value k-point, away from Γ, VASP relaxed 13 defect structures with PBEsol, and then, with r²SCAN, the best at each charge that the defect held. A relaxation stops, often at its first step in the second functional, once it is predicted to gain under 4 meV more in the first or 8 meV in the second, and that gain is counted. One that runs out of steps may have up to 50 meV left. The size correction (after Kumagai and Oba) uses a static permittivity of 7.6 to 10.4 by axis. Of three sites it is on the one that is lowest at a charge of +1, by 0.03 and 1.60 eV in PBEsol. Its other charges were started only there, and on another site its levels may differ. Of the five sites that O has, only three were calculated.", "VASP then ran DD-RSH-CAM on three of the defect's structures and on the perfect cell, with the atoms held. Those are the states that were stable in r²SCAN or might become so, and the hybrid hasn't tested any other charge. The valence-band top is the perfect cell's highest level, moved by r²SCAN's step from its k-point to the true top, and the gap of 8.9 eV is DD-RSH-CAM's by our DFT code. DD-RSH-CAM's share of exact exchange falls from 100% at short range to 37% at long range, which is the inverse of the crystal's electronic permittivity, and is half way between at 0.3 Å.", "As the Fermi level rises through the gap, the defect's charge goes from +1 to −1. (+1/−1) lies 6.41 eV above the valence-band top and 2.51 eV below the conduction-band bottom. It takes more than one electron at once (negative U), and there the charge 0 lies 0.53 eV higher.", "Counting from the valence-band top, the study from r²SCAN's energies, in HSE06's gap of 6.5 eV, has (+1/−1) at 4.65 eV. That puts (+1/−1) 1.89 eV below HSE06's conduction-band bottom.", "At a charge of +1, it has 1 Si at 2.05 Å and 3 Ca at 2.58 to 2.91 Å, where O had 1 Si at 1.59 Å and 3 Ca at 2.27 to 2.65 Å. At a charge of −1, it has 3 Ca at 2.63 to 2.75 Å, 6 O at 2.79 to 3.04 Å and 3 Si at 2.97 to 3.14 Å, where O had 1 Si at 1.59 Å, 3 Ca at 2.27 to 2.65 Å and 2 O at 2.98 to 3.02 Å (of which 1 Si is now 3.58 Å away), and lies 2.2 Å off the site, and 3 O atoms have moved 0.7 to 0.8 Å away from the defect's site.", "At a charge of −1, DD-RSH-CAM leaves a force of 0.9 eV/Å, net of any in the perfect cell, on an atom, so that state might gain up to some tenths of an eV by relaxing.", "At a charge of −1 it has moved so far that it is really an interstitial beside a vacancy. Only the nearest neighbours are listed, so longer bonds may be left out.", "The remaining notes are on the crystal's structure and ground state.", "The crystal lies 17 meV per atom above another structure of this formula, a measured one (COD 9005777) in space group P-1."]}, "run_times": {"this_property": ["Our DFT code, r²SCAN DFPT permittivity and Born charges with their ground state (30 atoms, 24 k-points, further k-points of its own for the field's response): 26 s on 16 vCPUs (AMD EPYC).", "Our DFT code, RPA@r²SCAN dielectric matrix at one q-point with its ground state (30 atoms, 3 k-points, 1,652 empty bands, 150 eV screening cutoff): 56 s on 16 vCPUs (AMD EPYC).", "Our DFT code, DD-RSH-CAM single point (30 atoms, 15 k-points): 90 s on 16 vCPUs (Intel Xeon 6975P-C).", "Our DFT code, DD-RSH-CAM's screened stand-in single point with band energies (30 atoms, 15 k-points, bands at 1 k-point): 94 s on 16 vCPUs (AMD EPYC).", "Our DFT code, r²SCAN single point (30 atoms, 24 k-points): 11 s on 4 vCPUs (AMD EPYC).", "Our DFT code, HSE06 single point with band energies (30 atoms, 15 k-points, bands at 1 k-point): 64 s on 16 vCPUs (AMD EPYC).", "Our DFT code, r²SCAN single point with band energies (30 atoms, 63 k-points, bands at 4 k-points): 11 s on 16 vCPUs (AMD EPYC).", "Our DFT code, r²SCAN DFPT Γ-point phonons, permittivity and Born charges with their ground state (30 atoms, 24 k-points, further k-points of its own for the field's response): 6 s on one H100 GPU.", "pydefect, finite-size charge corrections, 15 runs: 2 to 3 s each on 4 vCPUs (AMD EPYC), summing to 34 s.", "Its runs, timed or not, include those on the perfect crystal, and the semilocal search for the defect's structures."]}}